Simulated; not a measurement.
{"formula": "VCuZn3", "space_group": "C2/m", "property": "altermagnetism and spin splitting", "method": {"name": "r²SCAN", "program": "dft", "known_error": "Its classing of a given order agreed with a second analysis for all 137 antiferromagnets in our tests, so it is as sure as the calculated order and structure."}, "notes": ["In the calculated order, spins are opposed in all of the V–V pairs at 2.45 Å and in none at 3.13 Å. The real crystal's pattern can be another."], "caution": "The crystal's structure or ground state is in some doubt; see the notes after the results.", "values": {"is_altermagnet": false, "largest_spin_moment_within_a_sphere_μB": 1.37}, "structure": {"cell": {"a": 15.318, "b": 3.126, "c": 5.726, "beta": 101.07}, "sites": [["V", "4i", 0.2054, 0, 0.3616], ["Cu", "4i", 0.4001, 0, 0.9522], ["Zn", "4i", 0.003, 0, 0.2366], ["Zn", "4i", 0.1957, 0, 0.858], ["Zn", "4i", 0.4015, 0, 0.4517]], "relaxed_in": "r²SCAN", "starting_structure": "a calculated one from the Alexandria database"}, "ground_state": {"method": "r²SCAN", "program": "dft", "energy_above_hull_meV_per_atom": 110, "magnetic_order": "antiferromagnetic"}, "notes_on_the_results": {"notes": ["It isn't an altermagnet, since a translation takes one spin's atoms to the other's, which makes the two spins' bands the same at every k-point. None of the orders that were searched is one.", "The remaining notes are on the crystal's structure and ground state.", "Only some starts reach its moments, and DFT often gives such a metal moments that the real one lacks, so this one's may not be real."]}}